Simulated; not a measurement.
{"formula": "Zr4PN2", "space_group": "Cmcm", "property": "optical response and colour of a metal", "method": {"name": "r²SCAN", "program": "dft", "known_error": "In our tests on 21 metals, its reflectance near 633 nm missed the measured one by 4 percentage points in the median, but by 19 to 28 in copper, TiN and AuAl₂, and in an earlier test by 38 in VN."}, "notes": ["The spectrum is that of independent particles, without local fields or spin–orbit coupling. The free electrons' damping isn't calculated, but taken as 0.1 eV. The transitions between bands are smeared by 0.1 eV, and their lifetimes, which would smooth peaks and dips, are left out.", "A reflectance is a flat surface's at normal incidence, and the colour is that of its mirror reflection in daylight. They and ε are means over polarisations. The film is free-standing and has that mean ε, and the sunlight is AM1.5G. The sphere is far smaller than the wavelength, and a value for a range is a mean over photon energy.", "The lowest plasmon is taken as the first energy at which ε₁ rises through zero with an ε₂ under 2, or under 5 if that zero is sharp. The strongest peak of energy loss can lie far higher. Over 8 eV ε₁ often grazes zero, so the plasmon can be many eV wide, and another zero could have counted. Its energy hasn't been tested against measurement."], "values": {"unscreened_plasma_energy_of_free_electrons_eV": 3.22, "least_unscreened_plasma_energy_over_polarisations_eV": 2.64, "polarisation_of_plasmon_and_onset": "along a", "lowest_plasmon_eV": 17.47, "interband_onset_eV": null, "reflectance_percent": {"450 nm": 51, "550 nm": 56, "633 nm": 55, "650 nm": 56}, "permittivity_at_633_nm": {"ε1": -0.5, "ε2": 21}, "interband_ε2": {"0.5 eV": 56, "0.75 eV": 44, "1 eV": 45, "1.25 eV": 29, "1.5 eV": 29, "2 eV": 21, "3 eV": 11, "5 eV": 8.6}, "plasmonic_quality_−ε1/ε2_at_633_nm": 0.02, "colour_CIELAB": {"L*": 79, "a*": -3, "b*": 4, "C*": 5}, "sunlight_absorbed_by_an_opaque_piece_percent": 42, "daylight_through_a_10_nm_film_percent": 22, "width_of_hyperbolic_range_eV": 0.0, "absorption_of_a_small_sphere_in_water_um2_per_um3": {"400 to 700 nm": 17, "700 to 1350 nm": 4.7}, "mean_interband_ε2_from_800_to_2500_nm": 39}, "structure": {"cell": {"a": 3.394, "b": 10.863, "c": 11.417}, "sites": [["Zr", "4a", 0, 0, 0], ["Zr", "4c", 0, 0.4279, 0.25], ["Zr", "8f", 0, 0.2718, 0.6099], ["P", "4c", 0, 0.1085, 0.25], ["N", "8f", 0, 0.3644, 0.0634]], "relaxed_in": "r²SCAN", "starting_structure": "a calculated one from the Alexandria database"}, "ground_state": {"method": "r²SCAN", "program": "dft", "energy_above_hull_meV_per_atom": 97, "magnetic_order": "none"}, "notes_on_the_results": {"notes": ["The free electrons' plasma energy is 3.22 eV (4.0 along a, 2.6 along b and 2.9 along c). The plasmon is given for light polarised along a, where the crystal conducts best. That polarisation's ε₁ first rises through zero at 1.21 eV, but with an ε₂ of 26 that is too damped to count as a plasmon. The lowest zero that is sharp, or has little loss, is the plasmon at 17.47 eV.", "Up to 8 eV, the mean ε₂ of the transitions between bands has a local peak of 8.7 at 4.9 eV. For light polarised along a, the ε₂ of the transitions between bands is already over 1 at 0.3 eV, the lowest energy that is looked at, so no onset is given. A clear window, in which it stays under 1 just above the plasmon, is looked for only where the plasmon lies under 5 eV.", "At 633 nm, depending on the polarisation, it reflects 56% along a, 51% along b and 57% along c, a contrast of 5 points by the unrounded values.", "Between 0.5 and 5 eV, a small sphere of it in water absorbs with its most prominent peak at 3.75 eV, where its cross-section for each volume is 45 μm² per μm³ and ε is −0.56 + 6.7i for the polarisation that absorbs most. The sphere's plasmon needs ε₁ near −3.5 and a small ε₂.", "From 0.3 eV, the lowest energy that is looked at, to 1.67 eV, ε₁ is negative for one polarisation and positive for another, and that is the widest of several such stretches. But to count as hyperbolic it has to be larger in size than ε₂ in both, and no such range is 0.05 eV wide. Within that stretch it comes nearest at 0.72 eV, where ε is −17 + 35i along a, 8.6 + 63i along b and 21 + 44i along c."]}, "run_times": {"this_property": ["r²SCAN single point with independent-particle optics (14 atoms, 324 k-points, 169 bands, k·p interpolation between the k-points): 3.3 min on 4 vCPUs (Intel Xeon)."]}}